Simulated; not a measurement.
{"series": "Ga on the Si site of amorphous SiO₂ in a stack of amorphous SiO₂ on amorphous InGaZnO₄, by its depth at interface 1, amorphous InGaZnO₄ under amorphous SiO₂", "what_changes": "its depth, and with it the local bonds and strain, and the potential of any built-in field, which in a glass is an accident of this small cell", "about": "These values are gathered from the members' own records, and the series may have further members that aren't given here. A pair of members is compared in the methods that have both. The methods disagree on it if two put it in opposite orders, each by more than any stated margin, and it's otherwise too close to tell if one is within that margin. Signs are counted likewise. A percentage is null where the mean size is within the margin. Agreement between methods doesn't show that they're right.", "quantities": [{"quantity": "the level +1/0, in eV over the valence edge of amorphous InGaZnO₄", "methods_and_checks": ["Plane-wave PAW DFT, with waves that fade out about a cutoff of 510 eV and end at 561, the one k-point (¼, ¼, ¼) and 0.01 eV of Gaussian smearing. The meta-GGA r²SCAN and the screened hybrid HSE06 each relaxed all the atoms, at a fixed lattice. Each cell is a periodic stack of 200 to 350 atoms or so, and a charge's images are corrected for in a model of layered dielectrics. Each charge has the lowest form that a search found near that site with the charge kept at the defect. Where a level lies outside the stack's gap, one of its charges is only metastable, and may lie several eV over a form that gives its carrier to the bands. A layer's band edges are calculated apart, in the same functional on a k-mesh, and lined up by the potential at its inner atoms. They are the bulk material's, and lack a thin layer's confinement, though a monolayer's are those of the lone sheet. A crystal's have r²SCAN's shift from spin–orbit coupling, which nothing else has, and a glass's lie in the tails of its bands. Against 10 measured levels of dangling bonds at Si and SiC under SiO₂, HSE06 was 0.58 eV off on average (28% of the gap). That failed our check, as it did no better between like cases than predicting no change. On Si its +1/0 levels were on average 0.31 eV too low (28%), and its 0/−1 levels 0.13 eV too high (12%). On SiC those of a C adatom over a second-layer C, which may not be the measured centre, were 2.01 eV too high (62%). Against 46 measured levels of main-group defects in bulk crystals, placed in the middle of such stacks' channels, HSE06 gave a value for 43, and was 0.13 eV off on average (7% of the gap). That missed our marks, but beat predicting no change between like cases. Against 24 measured levels of transition metals placed likewise, HSE06 was 0.18 eV off on average (13% of the gap). That passed our check. Against 9 measured levels in insulators, which are less surely assigned, HSE06 gave a value for 7, and was 0.54 eV off on average (8% of the insulator's calculated gap), mostly too low. That missed our marks, but beat predicting no change between like cases. Against 36 measured valence offsets at insulators, HSE06 was 0.73 eV off on average (36% of their size), mostly too low. That missed our marks, but beat predicting no change between like cases. HSE06's isotropic hyperfine couplings were a median of 22% from 9 measured ones. That missed our marks, but beat predicting no change between like cases."], "members": [{"member": "0.1 Å into the amorphous SiO₂ from interface 1, amorphous InGaZnO₄ under amorphous SiO₂ (at Si147, which was bonded to four O)", "note": "In HSE06's charge +1 the stack's own anions have bonded to each other (O127–O202), which takes two holes. A level that makes such a bond may be the stack's own, and the search reaches it beside only some defects. In a cell of twice the area, charge +1 relaxed to other bonds, which is part of its change there.", "HSE06": 0.16, "HISS": 0.42, "TASK": -0.91}, {"member": "1.3 Å into the amorphous SiO₂ from interface 1, amorphous InGaZnO₄ under amorphous SiO₂ (at Si151, which was bonded to four O)", "note": "In HSE06 these two charges are never the lowest together. In charge 0 the atoms ended in different forms in HSE06 and r²SCAN, so part of their difference is one of structure. In HSE06's charge +1 the stack's own anions have bonded to each other (O127–O184), which takes two holes. A level that makes such a bond may be the stack's own, and the search reaches it beside only some defects.", "HSE06": 1.05, "HISS": 1.57, "TASK": -0.32}, {"member": "5.7 Å into the amorphous SiO₂ from interface 1, amorphous InGaZnO₄ under amorphous SiO₂ (at Si159, which was bonded to four O)", "note": "In HSE06's charge +1 the stack's own anions have bonded to each other (O77–O80), which takes two holes. A level that makes such a bond may be the stack's own, and the search reaches it beside only some defects.", "HSE06": 0.04, "HISS": 0.52, "TASK": -1.42}], "agreement": {"margin": 0.05, "HISS against HSE06": {"on_each_member's_sign": {"agree": 2, "disagree": 0, "too_close_to_tell": 1}, "on_each_pair's_order": {"agree": 2, "disagree": 1}, "mean_difference": 0.42, "mean_absolute_difference_as_percent_of_the_mean_size": 100.8, "mean_absolute_difference_in_changes_between_members_as_percent_of_their_mean_size": 25.7}, "TASK against HSE06": {"on_each_member's_sign": {"agree": 0, "disagree": 2, "too_close_to_tell": 1}, "on_each_pair's_order": {"agree": 3, "disagree": 0}, "mean_difference": -1.3, "mean_absolute_difference_as_percent_of_the_mean_size": 312.0, "mean_absolute_difference_in_changes_between_members_as_percent_of_their_mean_size": 38.6}}}, {"quantity": "the level 0/−1, in eV over the valence edge of amorphous InGaZnO₄", "methods_and_checks": ["Plane-wave PAW DFT, with waves that fade out about a cutoff of 510 eV and end at 561, the one k-point (¼, ¼, ¼) and 0.01 eV of Gaussian smearing. The meta-GGA r²SCAN and the screened hybrid HSE06 each relaxed all the atoms, at a fixed lattice. Each cell is a periodic stack of 200 to 350 atoms or so, and a charge's images are corrected for in a model of layered dielectrics. Each charge has the lowest form that a search found near that site with the charge kept at the defect. Where a level lies outside the stack's gap, one of its charges is only metastable, and may lie several eV over a form that gives its carrier to the bands. A layer's band edges are calculated apart, in the same functional on a k-mesh, and lined up by the potential at its inner atoms. They are the bulk material's, and lack a thin layer's confinement, though a monolayer's are those of the lone sheet. A crystal's have r²SCAN's shift from spin–orbit coupling, which nothing else has, and a glass's lie in the tails of its bands. Against 10 measured levels of dangling bonds at Si and SiC under SiO₂, HSE06 was 0.58 eV off on average (28% of the gap). That failed our check, as it did no better between like cases than predicting no change. On Si its +1/0 levels were on average 0.31 eV too low (28%), and its 0/−1 levels 0.13 eV too high (12%). On SiC those of a C adatom over a second-layer C, which may not be the measured centre, were 2.01 eV too high (62%). Against 46 measured levels of main-group defects in bulk crystals, placed in the middle of such stacks' channels, HSE06 gave a value for 43, and was 0.13 eV off on average (7% of the gap). That missed our marks, but beat predicting no change between like cases. Against 24 measured levels of transition metals placed likewise, HSE06 was 0.18 eV off on average (13% of the gap). That passed our check. Against 9 measured levels in insulators, which are less surely assigned, HSE06 gave a value for 7, and was 0.54 eV off on average (8% of the insulator's calculated gap), mostly too low. That missed our marks, but beat predicting no change between like cases. Against 36 measured valence offsets at insulators, HSE06 was 0.73 eV off on average (36% of their size), mostly too low. That missed our marks, but beat predicting no change between like cases. HSE06's isotropic hyperfine couplings were a median of 22% from 9 measured ones. That missed our marks, but beat predicting no change between like cases."], "members": [{"member": "0.1 Å into the amorphous SiO₂ from interface 1, amorphous InGaZnO₄ under amorphous SiO₂ (at Si147, which was bonded to four O)", "note": "In HSE06's charge +1 the stack's own anions have bonded to each other (O127–O202), which takes two holes. A level that makes such a bond may be the stack's own, and the search reaches it beside only some defects. In a cell of twice the area, charge +1 relaxed to other bonds, which is part of its change there.", "HSE06": 1.06, "HISS": 1.48, "TASK": 0.13, "r²SCAN": 0.31}, {"member": "1.3 Å into the amorphous SiO₂ from interface 1, amorphous InGaZnO₄ under amorphous SiO₂ (at Si151, which was bonded to four O)", "note": "In HSE06 these two charges are never the lowest together. In charge 0 the atoms ended in different forms in HSE06 and r²SCAN, so part of their difference is one of structure. In HSE06's charge +1 the stack's own anions have bonded to each other (O127–O184), which takes two holes. A level that makes such a bond may be the stack's own, and the search reaches it beside only some defects.", "HSE06": 0.65, "HISS": 0.9, "TASK": -0.16, "r²SCAN": 0.06}, {"member": "1.9 Å into the amorphous SiO₂ from interface 1, amorphous InGaZnO₄ under amorphous SiO₂ (at Si149, which was bonded to four O)", "HSE06": 1.57, "HISS": 2.16, "TASK": 0.57, "r²SCAN": 0.67}, {"member": "5.7 Å into the amorphous SiO₂ from interface 1, amorphous InGaZnO₄ under amorphous SiO₂ (at Si159, which was bonded to four O)", "note": "In HSE06's charge +1 the stack's own anions have bonded to each other (O77–O80), which takes two holes. A level that makes such a bond may be the stack's own, and the search reaches it beside only some defects.", "HSE06": 0.71, "HISS": 1.11, "TASK": -0.3}], "agreement": {"margin": 0.05, "HISS against HSE06": {"on_each_member's_sign": {"agree": 4, "disagree": 0}, "on_each_pair's_order": {"agree": 6, "disagree": 0}, "mean_difference": 0.415, "mean_absolute_difference_as_percent_of_the_mean_size": 41.6, "mean_absolute_difference_in_changes_between_members_as_percent_of_their_mean_size": 33.4}, "TASK against HSE06": {"on_each_member's_sign": {"agree": 2, "disagree": 2}, "on_each_pair's_order": {"agree": 5, "disagree": 1}, "mean_difference": -0.938, "mean_absolute_difference_as_percent_of_the_mean_size": 94.0, "mean_absolute_difference_in_changes_between_members_as_percent_of_their_mean_size": 21.5}, "r²SCAN against HSE06": {"on_each_member's_sign": {"agree": 3, "disagree": 0}, "on_each_pair's_order": {"agree": 3, "disagree": 0}, "mean_difference": -0.747, "mean_absolute_difference_as_percent_of_the_mean_size": 68.3, "mean_absolute_difference_in_changes_between_members_as_percent_of_their_mean_size": 33.7}}}, {"quantity": "the formation energy of charge +1, in eV, with atoms exchanged with their elements and the Fermi level at the valence edge of amorphous InGaZnO₄", "methods_and_checks": ["Plane-wave PAW DFT, with waves that fade out about a cutoff of 510 eV and end at 561, the one k-point (¼, ¼, ¼) and 0.01 eV of Gaussian smearing. The meta-GGA r²SCAN and the screened hybrid HSE06 each relaxed all the atoms, at a fixed lattice. Each cell is a periodic stack of 200 to 350 atoms or so, and a charge's images are corrected for in a model of layered dielectrics. Each charge has the lowest form that a search found near that site with the charge kept at the defect. Where a level lies outside the stack's gap, one of its charges is only metastable, and may lie several eV over a form that gives its carrier to the bands. A layer's band edges are calculated apart, in the same functional on a k-mesh, and lined up by the potential at its inner atoms. They are the bulk material's, and lack a thin layer's confinement, though a monolayer's are those of the lone sheet. A crystal's have r²SCAN's shift from spin–orbit coupling, which nothing else has, and a glass's lie in the tails of its bands. Against 10 measured levels of dangling bonds at Si and SiC under SiO₂, HSE06 was 0.58 eV off on average (28% of the gap). That failed our check, as it did no better between like cases than predicting no change. On Si its +1/0 levels were on average 0.31 eV too low (28%), and its 0/−1 levels 0.13 eV too high (12%). On SiC those of a C adatom over a second-layer C, which may not be the measured centre, were 2.01 eV too high (62%). Against 46 measured levels of main-group defects in bulk crystals, placed in the middle of such stacks' channels, HSE06 gave a value for 43, and was 0.13 eV off on average (7% of the gap). That missed our marks, but beat predicting no change between like cases. Against 24 measured levels of transition metals placed likewise, HSE06 was 0.18 eV off on average (13% of the gap). That passed our check. Against 9 measured levels in insulators, which are less surely assigned, HSE06 gave a value for 7, and was 0.54 eV off on average (8% of the insulator's calculated gap), mostly too low. That missed our marks, but beat predicting no change between like cases. Against 36 measured valence offsets at insulators, HSE06 was 0.73 eV off on average (36% of their size), mostly too low. That missed our marks, but beat predicting no change between like cases. HSE06's isotropic hyperfine couplings were a median of 22% from 9 measured ones. That missed our marks, but beat predicting no change between like cases."], "members": [{"member": "0.1 Å into the amorphous SiO₂ from interface 1, amorphous InGaZnO₄ under amorphous SiO₂ (at Si147, which was bonded to four O)", "note": "In HSE06's charge +1 the stack's own anions have bonded to each other (O127–O202), which takes two holes. A level that makes such a bond may be the stack's own, and the search reaches it beside only some defects. In a cell of twice the area, charge +1 relaxed to other bonds, which is part of its change there.", "HSE06": 4.88, "HISS": 4.87}, {"member": "1.3 Å into the amorphous SiO₂ from interface 1, amorphous InGaZnO₄ under amorphous SiO₂ (at Si151, which was bonded to four O)", "note": "In charge 0 the atoms ended in different forms in HSE06 and r²SCAN, so part of their difference is one of structure. In HSE06's charge +1 the stack's own anions have bonded to each other (O127–O184), which takes two holes. A level that makes such a bond may be the stack's own, and the search reaches it beside only some defects.", "HSE06": 4.8, "HISS": 4.69}, {"member": "5.7 Å into the amorphous SiO₂ from interface 1, amorphous InGaZnO₄ under amorphous SiO₂ (at Si159, which was bonded to four O)", "note": "In HSE06's charge +1 the stack's own anions have bonded to each other (O77–O80), which takes two holes. A level that makes such a bond may be the stack's own, and the search reaches it beside only some defects.", "HSE06": 6.38, "HISS": 6.29}], "agreement": {"margin": 0.05, "HISS against HSE06": {"on_each_member's_sign": {"agree": 3, "disagree": 0}, "on_each_pair's_order": {"agree": 3, "disagree": 0}, "mean_difference": -0.07, "mean_absolute_difference_as_percent_of_the_mean_size": 1.3, "mean_absolute_difference_in_changes_between_members_as_percent_of_their_mean_size": 6.3}}}, {"quantity": "the formation energy of charge 0, in eV, with atoms exchanged with their elements", "methods_and_checks": ["Plane-wave PAW DFT, with waves that fade out about a cutoff of 510 eV and end at 561, the one k-point (¼, ¼, ¼) and 0.01 eV of Gaussian smearing. The meta-GGA r²SCAN and the screened hybrid HSE06 each relaxed all the atoms, at a fixed lattice. Each cell is a periodic stack of 200 to 350 atoms or so, and a charge's images are corrected for in a model of layered dielectrics. Each charge has the lowest form that a search found near that site with the charge kept at the defect. Where a level lies outside the stack's gap, one of its charges is only metastable, and may lie several eV over a form that gives its carrier to the bands. A layer's band edges are calculated apart, in the same functional on a k-mesh, and lined up by the potential at its inner atoms. They are the bulk material's, and lack a thin layer's confinement, though a monolayer's are those of the lone sheet. A crystal's have r²SCAN's shift from spin–orbit coupling, which nothing else has, and a glass's lie in the tails of its bands. Against 10 measured levels of dangling bonds at Si and SiC under SiO₂, HSE06 was 0.58 eV off on average (28% of the gap). That failed our check, as it did no better between like cases than predicting no change. On Si its +1/0 levels were on average 0.31 eV too low (28%), and its 0/−1 levels 0.13 eV too high (12%). On SiC those of a C adatom over a second-layer C, which may not be the measured centre, were 2.01 eV too high (62%). Against 46 measured levels of main-group defects in bulk crystals, placed in the middle of such stacks' channels, HSE06 gave a value for 43, and was 0.13 eV off on average (7% of the gap). That missed our marks, but beat predicting no change between like cases. Against 24 measured levels of transition metals placed likewise, HSE06 was 0.18 eV off on average (13% of the gap). That passed our check. Against 9 measured levels in insulators, which are less surely assigned, HSE06 gave a value for 7, and was 0.54 eV off on average (8% of the insulator's calculated gap), mostly too low. That missed our marks, but beat predicting no change between like cases. Against 36 measured valence offsets at insulators, HSE06 was 0.73 eV off on average (36% of their size), mostly too low. That missed our marks, but beat predicting no change between like cases. HSE06's isotropic hyperfine couplings were a median of 22% from 9 measured ones. That missed our marks, but beat predicting no change between like cases."], "members": [{"member": "0.1 Å into the amorphous SiO₂ from interface 1, amorphous InGaZnO₄ under amorphous SiO₂ (at Si147, which was bonded to four O)", "note": "In HSE06's charge +1 the stack's own anions have bonded to each other (O127–O202), which takes two holes. A level that makes such a bond may be the stack's own, and the search reaches it beside only some defects. In a cell of twice the area, charge +1 relaxed to other bonds, which is part of its change there.", "HSE06": 5.04, "HISS": 5.29, "r²SCAN": 4.84}, {"member": "1.3 Å into the amorphous SiO₂ from interface 1, amorphous InGaZnO₄ under amorphous SiO₂ (at Si151, which was bonded to four O)", "note": "In charge 0 the atoms ended in different forms in HSE06 and r²SCAN, so part of their difference is one of structure. In HSE06's charge +1 the stack's own anions have bonded to each other (O127–O184), which takes two holes. A level that makes such a bond may be the stack's own, and the search reaches it beside only some defects.", "HSE06": 5.85, "HISS": 6.26, "r²SCAN": 5.51}, {"member": "1.9 Å into the amorphous SiO₂ from interface 1, amorphous InGaZnO₄ under amorphous SiO₂ (at Si149, which was bonded to four O)", "HSE06": 5.6, "HISS": 5.75, "r²SCAN": 5.49}, {"member": "5.7 Å into the amorphous SiO₂ from interface 1, amorphous InGaZnO₄ under amorphous SiO₂ (at Si159, which was bonded to four O)", "note": "In HSE06's charge +1 the stack's own anions have bonded to each other (O77–O80), which takes two holes. A level that makes such a bond may be the stack's own, and the search reaches it beside only some defects.", "HSE06": 6.42, "HISS": 6.81}], "agreement": {"margin": 0.05, "all methods": {"on_each_member's_sign": {"agree": 4, "disagree": 0}, "on_each_pair's_order": {"agree": 5, "disagree": 0, "too_close_to_tell": 1}}, "HISS against HSE06": {"on_each_member's_sign": {"agree": 4, "disagree": 0}, "on_each_pair's_order": {"agree": 6, "disagree": 0}, "mean_difference": 0.3, "mean_absolute_difference_as_percent_of_the_mean_size": 5.2, "mean_absolute_difference_in_changes_between_members_as_percent_of_their_mean_size": 21.0}, "r²SCAN against HSE06": {"on_each_member's_sign": {"agree": 3, "disagree": 0}, "on_each_pair's_order": {"agree": 2, "disagree": 0, "too_close_to_tell": 1}, "mean_difference": -0.217, "mean_absolute_difference_as_percent_of_the_mean_size": 3.9, "mean_absolute_difference_in_changes_between_members_as_percent_of_their_mean_size": 28.4}}}, {"quantity": "the formation energy of charge −1, in eV, with atoms exchanged with their elements and the Fermi level at the valence edge of amorphous InGaZnO₄", "methods_and_checks": ["Plane-wave PAW DFT, with waves that fade out about a cutoff of 510 eV and end at 561, the one k-point (¼, ¼, ¼) and 0.01 eV of Gaussian smearing. The meta-GGA r²SCAN and the screened hybrid HSE06 each relaxed all the atoms, at a fixed lattice. Each cell is a periodic stack of 200 to 350 atoms or so, and a charge's images are corrected for in a model of layered dielectrics. Each charge has the lowest form that a search found near that site with the charge kept at the defect. Where a level lies outside the stack's gap, one of its charges is only metastable, and may lie several eV over a form that gives its carrier to the bands. A layer's band edges are calculated apart, in the same functional on a k-mesh, and lined up by the potential at its inner atoms. They are the bulk material's, and lack a thin layer's confinement, though a monolayer's are those of the lone sheet. A crystal's have r²SCAN's shift from spin–orbit coupling, which nothing else has, and a glass's lie in the tails of its bands. Against 10 measured levels of dangling bonds at Si and SiC under SiO₂, HSE06 was 0.58 eV off on average (28% of the gap). That failed our check, as it did no better between like cases than predicting no change. On Si its +1/0 levels were on average 0.31 eV too low (28%), and its 0/−1 levels 0.13 eV too high (12%). On SiC those of a C adatom over a second-layer C, which may not be the measured centre, were 2.01 eV too high (62%). Against 46 measured levels of main-group defects in bulk crystals, placed in the middle of such stacks' channels, HSE06 gave a value for 43, and was 0.13 eV off on average (7% of the gap). That missed our marks, but beat predicting no change between like cases. Against 24 measured levels of transition metals placed likewise, HSE06 was 0.18 eV off on average (13% of the gap). That passed our check. Against 9 measured levels in insulators, which are less surely assigned, HSE06 gave a value for 7, and was 0.54 eV off on average (8% of the insulator's calculated gap), mostly too low. That missed our marks, but beat predicting no change between like cases. Against 36 measured valence offsets at insulators, HSE06 was 0.73 eV off on average (36% of their size), mostly too low. That missed our marks, but beat predicting no change between like cases. HSE06's isotropic hyperfine couplings were a median of 22% from 9 measured ones. That missed our marks, but beat predicting no change between like cases."], "members": [{"member": "0.1 Å into the amorphous SiO₂ from interface 1, amorphous InGaZnO₄ under amorphous SiO₂ (at Si147, which was bonded to four O)", "note": "In HSE06's charge +1 the stack's own anions have bonded to each other (O127–O202), which takes two holes. A level that makes such a bond may be the stack's own, and the search reaches it beside only some defects. In a cell of twice the area, charge +1 relaxed to other bonds, which is part of its change there.", "HSE06": 6.1, "HISS": 6.77, "r²SCAN": 5.16}, {"member": "1.3 Å into the amorphous SiO₂ from interface 1, amorphous InGaZnO₄ under amorphous SiO₂ (at Si151, which was bonded to four O)", "note": "In charge 0 the atoms ended in different forms in HSE06 and r²SCAN, so part of their difference is one of structure. In HSE06's charge +1 the stack's own anions have bonded to each other (O127–O184), which takes two holes. A level that makes such a bond may be the stack's own, and the search reaches it beside only some defects.", "HSE06": 6.5, "HISS": 7.17, "r²SCAN": 5.57}, {"member": "1.9 Å into the amorphous SiO₂ from interface 1, amorphous InGaZnO₄ under amorphous SiO₂ (at Si149, which was bonded to four O)", "HSE06": 7.17, "HISS": 7.92, "r²SCAN": 6.17}, {"member": "5.7 Å into the amorphous SiO₂ from interface 1, amorphous InGaZnO₄ under amorphous SiO₂ (at Si159, which was bonded to four O)", "note": "In HSE06's charge +1 the stack's own anions have bonded to each other (O77–O80), which takes two holes. A level that makes such a bond may be the stack's own, and the search reaches it beside only some defects.", "HSE06": 7.13, "HISS": 7.92, "r²SCAN": 6.2}], "agreement": {"margin": 0.05, "all methods": {"on_each_member's_sign": {"agree": 4, "disagree": 0}, "on_each_pair's_order": {"agree": 5, "disagree": 0, "too_close_to_tell": 1}}, "HISS against HSE06": {"on_each_member's_sign": {"agree": 4, "disagree": 0}, "on_each_pair's_order": {"agree": 5, "disagree": 0, "too_close_to_tell": 1}, "mean_difference": 0.72, "mean_absolute_difference_as_percent_of_the_mean_size": 10.7, "mean_absolute_difference_in_changes_between_members_as_percent_of_their_mean_size": 11.5}, "r²SCAN against HSE06": {"on_each_member's_sign": {"agree": 4, "disagree": 0}, "on_each_pair's_order": {"agree": 5, "disagree": 0, "too_close_to_tell": 1}, "mean_difference": -0.95, "mean_absolute_difference_as_percent_of_the_mean_size": 14.1, "mean_absolute_difference_in_changes_between_members_as_percent_of_their_mean_size": 5.7}}}]}